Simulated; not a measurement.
{"formula": "Y2FeZnC", "space_group": "P4/mmm", "property": "Bader charges", "method": {"name": "r²SCAN, with Bader's analysis of the density", "program": "our DFT code", "known_error": "In our tests on over 100 crystals, our DFT code's and VASP's mean charges of an element differed by 0.01 e in the median, and by about 0.3 e at most, in perchlorates, where our DFT code's match a calculation with all the electrons."}, "notes": ["A Bader charge is not an oxidation state: in a salt it's usually smaller, and in an alloy it also counts how the atoms share the space.", "Our own script averages the atoms' charges, and gives any maximum of the density on a bond between two like atoms of a non-metal or metalloid to those atoms.", "Electrons between the atoms, as in an electride, count as an atom's unless the density has a maximum there.", "The remaining notes are on the crystal's structure and ground state.", "r²SCAN can give a metal moments that are too large, or that the real one lacks, and can choose the wrong order."], "structure": {"cell": {"a": 4.969, "c": 3.722}, "sites": [["Y", "2e", 0, 0.5, 0.5], ["Fe", "1a", 0, 0, 0], ["Zn", "1c", 0.5, 0.5, 0], ["C", "1b", 0, 0, 0.5]], "relaxed_in": "r²SCAN", "starting_structure": "a calculated one from the Alexandria database"}, "values": {"mean_charges_e": {"Y": 1.64, "Fe": -0.11, "Zn": -1.31, "C": -1.86}, "mean_basin_volumes_Å3": {"Y": 15.9, "Fe": 18.0, "Zn": 27.5, "C": 14.5}}, "ground_state": {"method": "r²SCAN", "program": "our DFT code", "energy_above_hull_meV_per_atom": 0, "magnetic_order": "antiferromagnetic"}, "run_times": {"this_property": ["Our DFT code, r²SCAN single point with Bader charges (10 atoms, 512 k-points, spin-polarised): 17 s on 16 vCPUs (AMD EPYC)."]}}